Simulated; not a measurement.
{"formula": "GeS2", "space_group": "I-42d", "property": "point defect", "of": {"defect": "O on S's site"}, "method": {"name": "HSE06 supercell at one k-point, with the atoms held where r²SCAN left them after a search in PBEsol, and corrected for its size", "program": "VASP 6.6.1, with our DFT code for the band gap and the permittivities, and pydefect 0.10.1 for the correction", "known_error": "This sort of defect wasn't checked systematically, but donors' levels deeper than 0.1 eV were 0.3 eV from measured ones on average, and anion vacancies' 0.5 eV; it binds localised holes less deeply than our study in r²SCAN, by up to 2 eV in the widest gaps."}, "notes": ["Charges from +2 to −2 were calculated, in a supercell of 48 atoms whose images lie 11.4 Å apart. There, at one mean-value k-point, away from Γ, VASP relaxed 15 defect structures with PBEsol, and then, with r²SCAN, the best at each charge that the defect held. A relaxation stops, often at its first step in the second functional, once it is predicted to gain under 4 meV more in the first or 8 meV in the second, and that gain is counted. One that runs out of steps may have up to 50 meV left. The size correction (after Kumagai and Oba) uses a static permittivity of 7.5 to 9.0 by axis.", "An electron that might trap itself beside it wasn't sought. Only the nearest neighbours are listed, so longer bonds may be left out.", "The remaining notes are on the crystal's structure and ground state.", "The measured crystal that matches it was made under high pressure, and may be only metastable at normal pressure.", "A real form can lie above another if it is made at high pressure or temperature. DFT can also misrank two forms, as r²SCAN puts rutile above anatase, and hcp Co above bcc.", "The gap in r²SCAN is typically 20 to 30% too narrow, by our tests."], "caution": "Some of these results are doubtful; see the notes after them.", "structure": {"cell": {"a": 5.676, "c": 9.018}, "sites": [["Ge", "4a", 0, 0, 0], ["S", "8d", 0.2283, 0.25, 0.125]], "relaxed_in": "r²SCAN", "starting_structure": "a measured one from the Crystallography Open Database"}, "values": {"host_band_gap_eV": 3.7, "stable_charges": null, "transition_levels": [{"charges": "0/-2", "above_valence_band_eV": null, "below_conduction_band_eV": null}]}, "ground_state": {"method": "r²SCAN", "program": "our DFT code", "energy_above_hull_meV_per_atom": 7, "magnetic_order": "none"}, "notes_on_the_results": {"notes": ["VASP then ran HSE06 on four of the defect's structures and on the perfect cell, with the atoms held. Those are the states that were stable in r²SCAN or might become so, and the hybrid hasn't tested any other charge. The valence-band top is the perfect cell's highest level, moved by r²SCAN's step from its k-point to the true top, and the gap of 3.7 eV is HSE06's by our DFT code.", "The study in r²SCAN has these doubts. At a charge of −2, but for the move of the conduction-band bottom to HSE06's, electrons are bound hardly more deeply than in the perfect crystal, if at all, and may lie on the host. So that charge isn't counted. Whether a charge more negative than 0 is stable isn't known, since that turns on an energy that this method can't give. The hybrid ran only on its structures, so a level beside a charge of −2 isn't settled here either.", "As the Fermi level rises through the gap, the defect's charge seems to go from 0 to −2. (0/−2) isn't settled, and came out 3.38 eV above the valence-band top and 0.32 eV below the conduction-band bottom. It takes more than one electron at once (negative U), and there the charge −1 lies 0.16 eV higher. No positive state was found to be stable in the gap (though the crossing (+1/0) lies only 0.20 eV inside the valence band).", "Counting from the valence-band top, the study from r²SCAN's energies, in the same gap, has (+1/0) at 0.11 eV; (0/−2) at 3.28 eV. That study's energy at a charge of +1 isn't plain r²SCAN's, whose self-interaction tends to spread a carrier. The trapped hole's energy is taken from its orbital, as calculated in the same structure without that carrier. Not all of that study's levels are settled.", "At a charge of 0, it has 2 Ge at 1.81 Å, where S had 2 Ge at 2.23 Å, and lies 0.6 Å off the site. At a charge of −2, it has 2 Ge at 1.75 to 1.98 Å, where S had 2 Ge at 2.23 Å, and lies 0.7 Å off the site, and one Ge atom has moved 0.8 Å towards the defect's site.", "HSE06 often makes so wide a gap too narrow, by a few tenths of an eV or, in the widest, by over 2 eV, so levels may lie further from one edge or both than is given, and one just inside the true gap may be missed.", "The remaining notes are on the crystal's structure and ground state.", "Its volume ends 6% larger than in the measured structure from which it began, which is beyond the usual error.", "The crystal lies 7 meV per atom above another structure of this formula, a measured one (COD 2106673) in space group P2_1/c, whose strongest bonds, judged by their lengths, form layers."]}, "run_times": {"this_property": ["Our DFT code, r²SCAN single point (6 atoms, 75 k-points): 5 s on 4 vCPUs (AMD EPYC).", "Our DFT code, HSE06 single point with band energies (6 atoms, 75 k-points, bands at 7 k-points): 40 s on 16 vCPUs (AMD EPYC).", "Our DFT code, r²SCAN single point with band energies (6 atoms, 5×5×5 k-mesh, bands at 4 k-points): 6 s on 4 vCPUs (AMD EPYC).", "Our DFT code, r²SCAN DFPT Γ-point phonons, permittivity and Born charges with their ground state (6 atoms, 75 k-points, further k-points of its own for the field's response): 14 s on 16 vCPUs (AMD EPYC).", "pydefect, finite-size charge corrections, 26 runs: 1 to 4 s each on 4 vCPUs (AMD EPYC), summing to 46 s.", "Its runs, timed or not, include those on the perfect crystal, and the semilocal search for the defect's structures."]}}